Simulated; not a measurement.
{"formula": "SrSiS3", "space_group": "C2/m", "property": "band gap under pressure", "method": {"name": "r²SCAN, from cells of slightly less and more volume with the shape and atoms relaxed, at 0 K", "program": "dft", "known_error": "In our tests of r²SCAN on nine mostly stiff crystals without moments, the gap's dE/d ln V was on average 1.0 eV from the measured one and its dE/dP 7 meV per GPa, though a soft crystal's error per GPa can be many times that."}, "notes": ["The remaining notes are on the crystal's structure and ground state.", "The gap in r²SCAN is typically 20 to 30% too narrow, by our tests."], "caution": "Some of these results are doubtful; see the notes after them.", "values": {"gap_slope_with_pressure_meV_per_GPa": null, "gap_slope_with_log_volume_eV": null, "least_direct_gap_slope_with_log_volume_eV": -0.35, "hydrostatic_bulk_modulus_GPa": 34.9}, "structure": {"cell": {"a": 11.305, "b": 8.831, "c": 4.744, "beta": 93.04}, "sites": [["Sr", "4i", 0.203, 0, 0.7487], ["Si", "4g", 0, 0.3315, 0], ["S", "4i", 0.4011, 0, 0.2268], ["S", "8j", 0.1263, 0.2081, 0.2345]], "relaxed_in": "r²SCAN", "starting_structure": "a calculated one from the Alexandria database"}, "ground_state": {"method": "r²SCAN", "program": "dft", "energy_above_hull_meV_per_atom": 41, "band_gap_eV": 3.04, "magnetic_order": "none"}, "notes_on_the_results": {"notes": ["With 2% less and more volume (steps of 0.02 in ln V), and the shape and atoms relaxed, the pressure changes by +0.75 and −0.65 GPa, which is a bulk modulus of 34.9 GPa. Each 1% of volume changes a by 0.48%, b by 0.13% and c by 0.40%, and the angles too.", "The r²SCAN gap changes by −53 meV when squeezed and by +35 meV when stretched. Those make no single slope, as the bottom of the conduction bands moves to another k-point when squeezed. The squeezed side alone gives a dE/d ln V of 2.63 eV and the stretched side 1.74, and neither counts as a result.", "The least direct gap changes by +6 meV when squeezed and by −8 meV when stretched, so its dE/d ln V is −0.35 eV and its dE/dP is 10.1 meV per GPa.", "A slope of under 1 eV in the volume is within the method's error, so even its sign is unsure."]}, "run_times": {"this_property": ["r²SCAN relaxation in a fixed cell, 9 runs (10 atoms, 192 k-points): from 7 s (1 step) to 20 s (5 steps) on 16 vCPUs (AMD EPYC), summing to 1.9 min.", "r²SCAN single point with band energies, 3 runs (10 atoms, 45 k-points): from 9 s (bands at 39 k-points) to 11 s (bands at 40 k-points) on 4 vCPUs (AMD EPYC), summing to 30 s.", "Together these used 32 vCPU-minutes."]}}